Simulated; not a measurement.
{"formula": "ZnSc2(SeO3)4", "space_group": "Pc", "property": "electric field gradients and quadrupole couplings", "method": {"name": "r²SCAN", "program": "dft", "known_error": "In our tests on 74 crystals, 83 quadrupole couplings of various elements lay typically 10% from the measured ones, and within 25% four times in five, though small ones can be far off."}, "notes": ["The gradients are for atoms at rest. Vzz is the tensor's principal value of largest size. A coupling is the size of eQVzz/h, for the isotope's tabulated quadrupole moment Q (Stone, IAEA, INDC(NDS)-0833, 2021). A site's number counts its element's sites in the structure's order.", "The remaining notes are on the crystal's structure and ground state.", "The gap in r²SCAN is typically 20 to 30% too narrow, by our tests."], "structure": {"cell": {"a": 8.426, "b": 8.253, "c": 8.334, "beta": 93.22}, "sites": [["Zn", "2a", 0.0007, 0.1003, 0.002], ["Sc", "2a", 0.1553, 0.2647, 0.4084], ["Sc", "2a", 0.6503, 0.2318, 0.9068], ["Se", "2a", 0.333, 0.0628, 0.1166], ["Se", "2a", 0.4802, 0.4457, 0.5841], ["Se", "2a", 0.7532, 0.177, 0.3171], ["Se", "2a", 0.9581, 0.3957, 0.7093], ["O", "2a", 0.0243, 0.4612, 0.3414], ["O", "2a", 0.128, 0.3111, 0.6525], ["O", "2a", 0.1736, 0.1847, 0.166], ["O", "2a", 0.2198, 0.0187, 0.4589], ["O", "2a", 0.3821, 0.3435, 0.4299], ["O", "2a", 0.444, 0.1978, 0.0252], ["O", "2a", 0.5802, 0.289, 0.6758], ["O", "2a", 0.629, 0.4671, 0.9847], ["O", "2a", 0.6419, 0.0136, 0.3429], ["O", "2a", 0.8028, 0.1578, 0.1191], ["O", "2a", 0.8955, 0.2502, 0.842], ["O", "2a", 0.9319, 0.1222, 0.4137]], "relaxed_in": "r²SCAN", "starting_structure": "a guess, made by putting other elements into another crystal's structure, and relaxing or resizing it with learned potentials"}, "values": {"sites": {"Zn": {"Vzz_1e21_V_per_m2": 3.87, "asymmetry": 0.3, "isotope": "67Zn", "quadrupole_coupling_size_MHz": 11.4, "highest_NQR_line_MHz": 3.37}, "Sc1": {"Vzz_1e21_V_per_m2": 0.91, "asymmetry": 0.45, "Vzz_axis": "at 54° to its shortest bond (to O)", "isotope": "45Sc", "quadrupole_coupling_size_MHz": 4.83, "highest_NQR_line_MHz": 1.01}, "Sc2": {"Vzz_1e21_V_per_m2": 2.14, "asymmetry": 0.57, "Vzz_axis": "at 65° to its shortest bond (to O)", "isotope": "45Sc", "quadrupole_coupling_size_MHz": 11.4, "highest_NQR_line_MHz": 2.36}, "Se1": {"Vzz_1e21_V_per_m2": -35.2, "asymmetry": 0.14}, "Se2": {"Vzz_1e21_V_per_m2": -34.2, "asymmetry": 0.03}, "Se3": {"Vzz_1e21_V_per_m2": -37.1, "asymmetry": 0.11}, "Se4": {"Vzz_1e21_V_per_m2": -35.8, "asymmetry": 0.17}, "O1": {"Vzz_1e21_V_per_m2": 13.3, "asymmetry": 0.09, "isotope": "17O", "quadrupole_coupling_size_MHz": 8.25, "highest_NQR_line_MHz": 2.47}, "O2": {"Vzz_1e21_V_per_m2": 13.7, "asymmetry": 0.02, "isotope": "17O", "quadrupole_coupling_size_MHz": 8.48, "highest_NQR_line_MHz": 2.54}, "O3": {"Vzz_1e21_V_per_m2": 13.5, "asymmetry": 0.44, "isotope": "17O", "quadrupole_coupling_size_MHz": 8.35, "highest_NQR_line_MHz": 2.42}, "O4": {"Vzz_1e21_V_per_m2": 13.0, "asymmetry": 0.26, "isotope": "17O", "quadrupole_coupling_size_MHz": 8.05, "highest_NQR_line_MHz": 2.38}, "O5": {"Vzz_1e21_V_per_m2": 13.3, "asymmetry": 0.05, "isotope": "17O", "quadrupole_coupling_size_MHz": 8.22, "highest_NQR_line_MHz": 2.46}, "O6": {"Vzz_1e21_V_per_m2": 13.5, "asymmetry": 0.14, "isotope": "17O", "quadrupole_coupling_size_MHz": 8.33, "highest_NQR_line_MHz": 2.49}, "O7": {"Vzz_1e21_V_per_m2": 13.2, "asymmetry": 0.06, "isotope": "17O", "quadrupole_coupling_size_MHz": 8.18, "highest_NQR_line_MHz": 2.45}, "O8": {"Vzz_1e21_V_per_m2": 13.6, "asymmetry": 0.09, "isotope": "17O", "quadrupole_coupling_size_MHz": 8.44, "highest_NQR_line_MHz": 2.53}, "O9": {"Vzz_1e21_V_per_m2": 13.9, "asymmetry": 0.14, "isotope": "17O", "quadrupole_coupling_size_MHz": 8.58, "highest_NQR_line_MHz": 2.56}, "O10": {"Vzz_1e21_V_per_m2": 13.6, "asymmetry": 0.43, "isotope": "17O", "quadrupole_coupling_size_MHz": 8.44, "highest_NQR_line_MHz": 2.45}, "O11": {"Vzz_1e21_V_per_m2": 13.6, "asymmetry": 0.37, "isotope": "17O", "quadrupole_coupling_size_MHz": 8.42, "highest_NQR_line_MHz": 2.46}, "O12": {"Vzz_1e21_V_per_m2": 13.5, "asymmetry": 0.33, "isotope": "17O", "quadrupole_coupling_size_MHz": 8.39, "highest_NQR_line_MHz": 2.46}}}, "ground_state": {"method": "r²SCAN", "program": "dft", "energy_above_hull_meV_per_atom": 0, "magnetic_order": "none"}, "run_times": {"this_property": ["r²SCAN single point with electric field gradients (38 atoms, 72 k-points): 31 s on 16 vCPUs (AMD EPYC)."]}}